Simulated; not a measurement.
{"formula": "C4H6AgN3O3S", "space_group": "P-1", "property": "Bader charges", "method": {"name": "r²SCAN+rVV10, with Bader's analysis of the density", "program": "our DFT code", "known_error": "In our tests on over 100 crystals, our DFT code's and VASP's mean charges of an element differed by 0.01 e in the median, and by about 0.3 e at most, in perchlorates, where our DFT code's match a calculation with all the electrons."}, "notes": ["Sites are numbered by element in the order of the structure's list, and are given only where an element's atoms differ by 0.05 e or more.", "A Bader charge is not an oxidation state: in a salt it's usually smaller, and in an alloy it also counts how the atoms share the space.", "Our own script averages the atoms' charges, and gives any maximum of the density on a bond between two like atoms of a non-metal or metalloid to those atoms.", "The remaining notes are on the crystal's structure and ground state.", "r²SCAN+rVV10 puts Cu's and Ag's filled d levels too high, so such a compound's gap is typically 0.6 to 1.1 eV too narrow, and can close."], "values": {"mean_charges_e": {"Ag": 0.67, "C": 0.21, "O": -0.58, "N": -0.24, "H": 0.09, "S": 0.35}, "charges_of_unlike_sites_e": {"C1": -0.01, "C2": 0.44, "C3": 0.44, "C4": -0.02, "N1": -0.8, "N2": -0.79, "N3": 0.88}, "mean_basin_volumes_Å3": {"Ag": 21.3, "C": 8.9, "O": 14.6, "N": 9.8, "H": 5.4, "S": 23.4}}, "structure": {"cell": {"a": 6.699, "b": 7.77, "c": 8.573, "alpha": 99.92, "beta": 97.25, "gamma": 118.45}, "sites": [["Ag", "2i", 0.0277, 0.019, 0.3134], ["C", "2i", 0.2374, 0.6906, 0.7883], ["C", "2i", 0.2421, 0.7303, 0.626], ["C", "2i", 0.2851, 0.7606, 0.355], ["C", "2i", 0.3314, 0.7564, 0.1913], ["O", "2i", 0.1842, 0.3131, 0.9427], ["O", "2i", 0.2284, 0.0628, 0.9785], ["O", "2i", 0.2738, 0.2917, 0.1888], ["N", "2i", 0.1514, 0.8304, 0.5698], ["N", "2i", 0.1773, 0.8489, 0.4165], ["N", "2i", 0.2295, 0.2234, 0.0364], ["H", "2i", 0.0866, 0.6884, 0.8257], ["H", "2i", 0.2318, 0.5483, 0.7883], ["H", "2i", 0.2309, 0.6015, 0.1117], ["H", "2i", 0.2836, 0.8538, 0.1389], ["H", "2i", 0.3959, 0.8123, 0.8773], ["H", "2i", 0.5156, 0.808, 0.1966], ["S", "2i", 0.366, 0.6495, 0.4881]], "relaxed_in": "r²SCAN+rVV10", "starting_structure": "a measured one from the Crystallography Open Database"}, "ground_state": {"method": "r²SCAN+rVV10", "program": "our DFT code", "energy_above_hull_meV_per_atom": 458, "magnetic_order": "none"}, "notes_on_the_results": {"notes": ["The remaining notes are on the crystal's structure and ground state.", "Its volume ends 8% smaller than in the measured structure from which it began. The calculation leaves out thermal and zero-point expansion."]}, "run_times": {"this_property": ["Our DFT code, r²SCAN+rVV10 single point with Bader charges (36 atoms, 120 k-points): 23 s on 16 vCPUs (AMD EPYC)."]}}